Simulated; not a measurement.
{"formula": "ZrCo2Sn2", "space_group": "Pmmn", "property": "Mössbauer parameters", "of": {"nucleus": "119Sn"}, "method": {"name": "r²SCAN", "program": "dft", "known_error": "In our tests its isomer shifts missed 27 measured ones by 0.12 mm/s on average, and its splittings were typically a quarter off, and too large for tin(II)."}, "notes": ["The parameters are for atoms at rest. Velocities are for the γ ray of 23.87 keV. The splitting has the sign of eQVzz, for the excited level's tabulated quadrupole moment Q of −132 mb (Stone, IAEA, INDC(NDS)-0833, 2021). A site's number counts its element's sites in the structure's order.", "The hyperfine field rests on the calculated magnetic order, leaves out its orbital and dipolar parts, and isn't given as a value. At Sb in Pd₂MnSb it was 15% too large (Phys. Rev. C 13, OSTI 7362589).", "The isomer shift is against CaSnO₃ or SnO₂, from the density at the nucleus by a straight line that is fitted to the measured shifts of 27 sites. How well it ranks similar crystals hasn't been tested.", "Spin–orbit coupling is left out, which can move the gradients at and beside Sn. In our tests it moved some heavy elements' by next to nothing, and Bi's in Bi₂Se₃ by over half.", "The gradients are those of the magnetic state, whose order, uneven filling of the orbitals or slight distortion can give a site a gradient or an asymmetry that the structure's symmetry forbids.", "The remaining notes are on the crystal's structure and ground state.", "r²SCAN puts the magnetic metals Cr, Fe and Co too low in energy beside many of their compounds, so one that has been made can seem unstable, most of all where that element is among its competing phases. r²SCAN puts grey tin, the reference for Sn, about 0.1 eV per atom too far below white tin, the metal (against the real difference in Mehl et al., arXiv:2010.07168). So a metal's formation energy can be about 0.1 eV too high for each Sn atom, as our fit to measured intermetallics also finds, with a wide scatter. That changes its energy above the hull only where elemental Sn is a competing phase.", "r²SCAN can give a metal moments that are too large, or that the real one lacks, and can choose the wrong order."], "caution": "The crystal's structure or ground state is in some doubt; see the notes after the results.", "structure": {"origin_choice": 2, "cell": {"a": 4.312, "b": 4.394, "c": 9.338}, "sites": [["Zr", "2a", 0.25, 0.25, 0.172], ["Co", "2b", 0.25, 0.75, 0.3292], ["Co", "2b", 0.25, 0.75, 0.9988], ["Sn", "2a", 0.25, 0.25, 0.4963], ["Sn", "2a", 0.25, 0.25, 0.8313]], "relaxed_in": "r²SCAN", "starting_structure": "a calculated one from the Alexandria database"}, "values": {"sites": {"Sn1": {"isomer_shift_mm_per_s": 1.75, "quadrupole_splitting_mm_per_s": 0.89, "Vzz_1e21_V_per_m2": -10.7, "asymmetry": 0.2, "Vzz_axis": "along c", "contact_hyperfine_field_T": null}, "Sn2": {"isomer_shift_mm_per_s": 1.43, "quadrupole_splitting_mm_per_s": 1.0, "Vzz_1e21_V_per_m2": -11.2, "asymmetry": 0.68, "Vzz_axis": "along a", "contact_hyperfine_field_T": null}}, "mean_isomer_shift_mm_per_s": 1.59}, "ground_state": {"method": "r²SCAN", "program": "dft", "energy_above_hull_meV_per_atom": 84, "magnetic_order": "antiferromagnetic", "kind_of_order_is_decided_in_this_method": false}, "notes_on_the_results": {"notes": ["At Sn1 the calculation gives a contact hyperfine field of size 7.9 T.", "At Sn2 the calculation gives a contact hyperfine field of size 14.3 T.", "By Löwdin's projections, Sn1's valence shell holds 1.40 s and 2.73 p electrons, of which the p orbital along the axis of Vzz holds 1.01 electrons, and the two across it 0.86 each on average; Sn2's valence shell holds 1.34 s and 3.13 p electrons, of which the p orbital along the axis of Vzz holds 1.12 electrons, and the two across it 1.01 each on average. These counts move charge from anions to cations, so they compare only between sites with like neighbours, and to about 0.03 electron. In our tests an imbalance of under 0.2 electron followed the gradient poorly. In a few test crystals an s electron was worth about +3.6 mm/s of shift, and a p electron −0.4.", "The remaining notes are on the crystal's structure and ground state.", "The magnetic order is undecided, since the lowest states are too close to rank with confidence."]}, "run_times": {"this_property": ["r²SCAN single point with electric field gradients, 2 runs (20 atoms, spin-polarised): 52 s (252 k-points) and 1.8 min (576 k-points) on 16 vCPUs (AMD EPYC).", "r²SCAN single point (20 atoms, 252 k-points, spin-polarised): 66 s on 16 vCPUs (AMD EPYC).", "Together these used 60 vCPU-minutes."]}}